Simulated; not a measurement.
{"step": "Ti(CH3CH(CH3)O)4* → Ti(CH3CH(CH3)O)3* + CH3CH(CH3)O*", "covered_by": "CH3*, 14 in the cell, or 7.7 a nm²", "face": "C54-TiSi₂(111)", "about": "Part of a network of reactions for the thermal atomic layer deposition of TiSi2 on itself. The slab was cut from the crystal at rev-vdW-DF2's lattice (a = 4.805, b = 8.267, c = 8.541 Å), and is 6.9 Å thick, with its lowest 42% of atoms held and Si outermost. In rev-vdW-DF2 it had the lowest surface energy of 26 endings of 9 low-index faces that aren't polar, each in its smallest cell, at chemical potentials midway between those of the film's equilibria with its two neighbouring solids. In rev-vdW-DF2's tests of this slab with Cl, CO and an adatom, a finer k-mesh than the energies' moved an energy of adsorption by up to 0.01 eV (1.1%), a wider cell (where the site was the same) by 0.006 eV (0.5%), and more held layers by 0.04 eV (3.5%), where the percentages are of those energies' mean size. The film is taken to be this form of the crystal, though it may grow in another, or be amorphous.", "method": "Plane-wave PAW DFT in our DFT code. rev-vdW-DF2 made the structures and vibrations, from starts that learned potentials proposed, and r²SCAN+rVV10, optB88-vdW and RPBE are single points on those structures. optB88-vdW is close kin to rev-vdW-DF2, so their agreement shows little. RPBE has no dispersion, so it binds large fragments too weakly, to the slab and to each other. A star marks what is adsorbed. Energies are electronic, with no zero-point energy unless they say so. PET-MAD ran with D3 dispersion. The slab is Ti32Si64, with its lowest 40 atoms held, in a cell of 1.82 nm² by 30 Å, with a dipole correction. Its k-mesh is 2×2 shifted for structures and 2×2 shifted for energies, which are extrapolated from a Gaussian smearing of 0.2 eV. Each energy had a search for lower electronic states. rev-vdW-DF2's also tested for a magnet, and the other methods have spin only where it found one. In a bond or a structure the slab's atoms are marked (s) and the layer's (l), and z is from the slab's highest atom under the layer alone. Atoms count as bonded within 1.22 times the sum of their covalent radii plus 0.1 Å, and hollows of different stacking aren't told apart. Wavenumbers are with the slab held still, so by the reduced mass the stretch of a bond to one of its atoms is too low, by up to about half where that atom is much the lighter. The layer is held still too, so the stretch of a heavy atom's bond to one of its light atoms can be several times too low. The layer's copies are spectators, and whatever the equation names is added to them. Every structure has that same count, which stay whole on the slab but are arranged anew, and its energy is taken against the layer alone, as its own search arranged it, which needn't be the lowest way. What is added can squeeze the spectators into the rest of a small cell, which can cost more than on a wide face at this coverage. Only a metal atom that is added, bare or in a complex, may bond to spectators, and not if one of its ligands is their like. Any other bond to one counts as another species, and so as another step. Whether such a layer would form, or last at a process's temperature, isn't tested here. Each reactant and product is at its lowest found, in a cell of its own with the whole layer. But Ti(CH3CH(CH3)O)4* was sought by landing the free molecule, so a lower form may lie behind a barrier. A path may pass through such a form, and the values still count from the given one.", "the_layer_alone_in_rev-vdW-DF2": {"copies_by_their_bonds": {"C to 1 Si": 12, "C to 1 Si; H to 1 Ti": 2}, "it_rebuilds_the_face": "It moves atoms of the slab by up to about 0.9 Å."}, "search": "The learned potential PET-MAD began 18 scans and 40 guesses with the bonds half made, tried tops in 112 further arrangements of the spectators, and refined the lowest. DFT tried 2 of its lowest paths, and a lower one may exist. Moves between sites, of the spectators too, are taken to be faster than the step.", "known_errors": ["Against 15 barriers of small molecules on Ru, Rh, Ir and NiAl, derived from measurements (three are those of functionals that match molecular beams, one of them RPBE), the mean absolute error was 0.41 eV (46% of the mean size) in rev-vdW-DF2, 0.50 (55%) in r²SCAN+rVV10, 0.35 (39%) in optB88-vdW and 0.16 (18%) in RPBE. On average rev-vdW-DF2 put the 7 from the gas 0.56 eV (77%) too low, the 5 splittings on the surface 0.29 eV (31%) too low and the 3 recombinations 0.28 eV (22%) too high. In rev-vdW-DF2, 29 differences between them of over 0.2 eV (0.87 on average) were 58% off, and 86% had the right sign. So rev-vdW-DF2 missed our pass mark (0.2 eV and 25%, with differences under 50% off and 85% right in sign). RPBE met it. Trends between faces are barely tested. No measured case had a halogen, a precursor or a large ligand, or was on Mo or a silicide.", "In all 26 whole reactions that were checked against tabulated enthalpies (of metal halides, carbonyls and RuO₄), all four methods put the way from the gaseous precursor to the film too far uphill, by a mean 1.6 to 1.9 eV a molecule (47% to 57% of the mean size). Their spread doesn't show this error, and how it's shared among the steps is unknown.", "That check is of clean faces. Among spectators only two values were checked, water's binding among O on Ru and CO's barrier to burning among O on Rh (with 0.44 of a layer, against the measured 0.5), and the mean absolute error was 0.18 eV (20% of the mean size) in rev-vdW-DF2, 0.33 (37%) in r²SCAN+rVV10, 0.18 (21%) in optB88-vdW and 0.27 (30%) in RPBE. These are too few for a pass.", "A lower arrangement may exist. A fragment that is no step's reactant has seldom had such a start.", "Of 161 random states and tops on covered faces, a search twice as long from another seed found one lower by over 0.1 eV for 29 (18%), by 1.12 eV at most, and only a higher one for 25. It found one for 1 of the 2 that had none.", "In 14 random cases with no spin in the narrower cells, VASP's r²SCAN+rVV10 gave the saddles' heights over their two ends within 0.008 eV of this program's on average (1.0% of their mean size), and 0.04 eV at worst."], "outcome": "The top is a saddle that was converged on DFT's forces, with a negative curvature along its mode. DFT relaxations from its two sides gave the structures before and after it. Those could stop at 0.05 eV/Å, so either may be a shelf and no true minimum.", "top_above_the_reactants_eV": {"covered": {"rev-vdW-DF2": 2.8, "r²SCAN+rVV10": 2.84, "optB88-vdW": 2.8, "RPBE": 5.06, "range": "2.26 eV, 67% of their mean size (0.04 eV without RPBE)"}, "clean": {"rev-vdW-DF2": 1.4, "r²SCAN+rVV10": 1.46, "optB88-vdW": 1.44, "RPBE": 1.27}}, "top_above_the_free_molecule_eV": {"covered": {"rev-vdW-DF2": 1.99, "r²SCAN+rVV10": 1.95, "optB88-vdW": 1.65, "RPBE": 5.55, "range": "3.90 eV, 140% of their mean size (0.34 eV without RPBE)", "signs": "agree"}, "clean": {"rev-vdW-DF2": -0.52, "r²SCAN+rVV10": -0.62, "optB88-vdW": -0.73, "RPBE": 1.58}}, "rise_of_the_top_from_the_clean_face_eV": {"rev-vdW-DF2": 2.51, "r²SCAN+rVV10": 2.58, "optB88-vdW": 2.38, "RPBE": 3.97, "range": "1.59 eV, 56% of their mean size (0.20 eV without RPBE)", "signs": "agree"}, "rates": {"about": "By transition-state theory, at kT/h over the highest in free energy of the top and the two sides, with no tunnelling, diffusion or count of equivalent paths. Where two fragments meet, a constant is per site, and is to be multiplied by both coverages. The adsorbate's atoms vibrate harmonically on a rigid slab, with imaginary modes and those under 50 cm⁻¹ raised to that, which understates the entropy of what is loosely bound. They leave out the layer's own vibrations and the entropy of its arrangements. The products apart have no energy here, so no rise to them is counted.", "°C": [200, 300, 400], "forward": {"rev-vdW-DF2_zero_point_change_to_the_top_eV": 0.04, "rev-vdW-DF2_prefactor_over_the_top_at_300_°C_per_s": "3.9e+09", "log10_rate_constant_per_s": {"rev-vdW-DF2": [-20.6, -15.4, -11.7], "r²SCAN+rVV10": [-21.0, -15.7, -12.0], "optB88-vdW": [-20.6, -15.4, -11.7], "RPBE": [-44.7, -35.3, -28.7], "range": [24.1, 19.9, 17.0], "range_without_RPBE": [0.4, 0.3, 0.3]}}, "from_the_gas": {"about": "Of an ideal gas that is trapped at every collision, and then either leaves or takes this step, on 15 sites a nm². It assumes a free way to where the path begins, which may be a ready hole in the layer, so the real chance may be orders of magnitude lower.", "collisions_per_site_and_s_at_10_Pa": [4800.0, 4400.0, 4000.0], "log10_chance_per_collision_if_the_way_in_is_free": {"rev-vdW-DF2": [-32.0, -28.0, -25.3], "r²SCAN+rVV10": [-31.6, -27.8, -25.0], "optB88-vdW": [-28.4, -25.1, -22.7], "RPBE": [-69.9, -59.4, -51.9], "range": [41.5, 34.3, 29.2], "range_without_RPBE": [3.6, 2.9, 2.6]}}}, "in_rev-vdW-DF2": {"apart": {"Ti(CH3CH(CH3)O)4*": "it lies clear of the slab"}, "along_the_path": {"before": {"eV_against_the_top_on_the_structures_mesh": -1.76, "parting_Ti1–O34_Å": 1.81, "bonded": "it lies clear of the slab"}, "top": {"eV_against_the_top_on_the_structures_mesh": 0.0, "parting_Ti1–O34_Å": 2.12, "bonded": "Ti to 1 Si; O to 1 Si"}, "after": {"eV_against_the_top_on_the_structures_mesh": -0.43, "parting_Ti1–O34_Å": 4.18, "bonded": "Ti to 1 Si; O to 1 Si"}}, "at_the_top": {"bonds_to_the_slab_Å": {"Ti1–Si(s)": [3.04], "O34–Si(s)": [2.08]}, "own_bonds_Å": {"C2–C6": 1.53, "C6–C8": 1.52, "Ti1–O12": 1.87, "C6–O12": 1.43, "C13–C17": 1.53, "C17–C19": 1.53, "Ti1–O23": 1.81, "C17–O23": 1.42, "C24–C28": 1.52, "C28–C30": 1.52, "Ti1–O34": 2.12, "C28–O34": 1.48, "C35–C39": 1.52, "C39–C41": 1.52, "Ti1–O45": 1.8, "C39–O45": 1.42}, "bader_charge_e": -0.24, "bader_charges_e": {"Ti1": 2.08, "C2": 0.02, "C6": 0.52, "C8": 0.03, "O12": -1.08, "C13": 0.03, "C17": 0.53, "C19": 0.03, "O23": -1.08, "C24": 0.02, "C28": 0.43, "C30": 0.02, "O34": -1.2, "C35": 0.03, "C39": 0.54, "C41": 0.03, "O45": -1.09}, "work_function_eV": {"the_layer_alone": 3.83, "with_it": 3.15}, "wavenumbers_cm-1": "42i 35 44 50 58 63 70 82 85 92 96 111 124 131 144 146 165 169 170 196 206 215 222 234 241 243 257 265 278 281 289 301 317 340 347 396 411 420 424 426 445 460 462 511 558 573 592 757 823 840 842 886 895 896 901 903 904 908 912 915 921 975 988 1089 1093 1101 1106 1112 1114 1117 1119 1143 1146 1150 1158 1299 1304 1308 1313 1315 1316 1334 1339 1340 1341 1344 1354 1356 1358 1361 1366 1421 1422 1424 1426 1429 1431 1434 1436 1437 1439 1439 1443 1453 1455 1460 1464 2862 2877 2906 2922 2942 2945 2946 2946 2950 2950 2952 2965 3005 3013 3014 3015 3019 3023 3024 3025 3029 3036 3038 3040 3044 3051 3065 3123", "to_the_nearest_spectators_Å": ["H29–H(l) 1.97", "H40–H(l) 2.08", "H26–H(l) 2.11"], "structure_Å": "Ti1 0.00 0.00 2.63; C2 2.19 -2.51 4.39; H3 2.76 -3.24 3.79; H4 2.29 -2.79 5.45; H5 2.65 -1.53 4.24; C6 0.72 -2.51 3.99; H7 0.13 -2.01 4.78; C8 0.19 -3.93 3.85; H9 0.76 -4.48 3.09; H10 0.31 -4.46 4.81; H11 -0.87 -3.95 3.58; O12 0.53 -1.79 2.76; C13 2.67 0.93 5.68; H14 2.75 2.02 5.54; H15 3.32 0.44 4.95; H16 3.03 0.69 6.69; C17 1.22 0.45 5.52; H18 1.18 -0.61 5.83; C19 0.25 1.23 6.40; H20 -0.77 0.85 6.28; H21 0.53 1.11 7.46; H22 0.26 2.30 6.17; O23 0.82 0.52 4.16; C24 -1.16 3.18 3.29; H25 -1.25 4.18 3.74; H26 -2.05 3.00 2.67; H27 -1.15 2.44 4.10; C28 0.12 3.10 2.46; H29 0.10 3.91 1.71; C30 1.33 3.34 3.35; H31 1.31 4.39 3.69; H32 2.28 3.17 2.83; H33 1.30 2.70 4.23; O34 0.18 1.87 1.66; C35 -3.51 0.76 4.45; H36 -2.82 1.07 5.25; H37 -3.69 1.63 3.79; H38 -4.47 0.48 4.91; C39 -2.96 -0.42 3.67; H40 -3.70 -0.70 2.89; C41 -2.74 -1.64 4.56; H42 -3.69 -1.95 5.01; H43 -2.34 -2.48 3.98; H44 -2.03 -1.40 5.37; O45 -1.76 -0.07 2.99; Si(s) 0.80 -0.83 -0.18; Si(s) 0.10 2.56 -0.30; H(l) -0.91 5.51 1.17; H(l) -3.49 -2.18 1.44; H(l) -3.68 2.63 1.39"}}, "notes": ["Ti(CH3CH(CH3)O)4* is bound differently on the clean face (Ti to 2 Si and 1 Ti; O to 1 Si (×2)), so the two faces' values are of unlike states.", "The two faces' tops are bound in unlike ways, so their difference includes a change of path.", "In RPBE the reactant lies above the free molecule at this structure, so barriers and rates from that state mean little there."], "doubts": ["Some of these results are doubtful; see the notes after them."], "notes_on_the_results": {"doubts": ["Ti(CH3CH(CH3)O)4*, with the layer, moves an atom of the slab by about 0.87 Å, so it doesn't simply lie on the face as that was cut.", "In rev-vdW-DF2 1 of 5 starts of Ti(CH3CH(CH3)O)4* didn't stay as they were. The lowest of those moved an atom of the surface by 2.0 Å, 3.37 eV above the given state.", "The top, with the layer, moves an atom of the slab by about 1.02 Å, so it doesn't simply lie on the face as that was cut."]}, "run_times": ["a search for a fragment's layers with the learned potential PET-MAD (224 atoms): 9,991 s on 16 vCPUs (Intel Xeon).", "anneals by molecular dynamics, and relaxations with a learned potential, and not DFT (152 atoms): 114 s on one shared H100.", "relaxations with a learned potential, and not DFT (152 atoms): 2 s on one shared H100.", "rev-vdW-DF2 relaxation of a slab in our DFT code, 5 runs (152 atoms): 168 to 373 s each on 16 vCPUs (AMD EPYC, Intel Xeon).", "rev-vdW-DF2 single point on a slab in our DFT code, with a search for lower electronic states, 4 runs (152 to 197 atoms): 41 to 846 s each on 16 vCPUs (AMD EPYC, Intel Xeon).", "a search for a fragment's poses with the learned potential PET-MAD (141 atoms): 2,427 s on 16 vCPUs (Intel Xeon).", "a search for a step's saddles with the learned potential PET-MAD, 2 runs (141 to 197 atoms): 2,158 to 9,189 s each on 16 vCPUs (Intel Xeon).", "a search for a fragment's poses among spectators with the learned potential PET-MAD (197 atoms): 4,118 s on 16 vCPUs (Intel Xeon).", "rev-vdW-DF2 search for a saddle and its ends in our DFT code, with the learned potential PET-MAD choosing the steps (197 atoms): 9,035 s on 16 vCPUs (Intel Xeon).", "r²SCAN+rVV10 single point on a slab in our DFT code, with a search for lower electronic states, 2 runs (152 to 197 atoms): 154 to 155 s each on 16 vCPUs (AMD EPYC).", "optB88-vdW single point on a slab in our DFT code, with a search for lower electronic states, 2 runs (152 to 197 atoms): 95 to 122 s each on 16 vCPUs (Intel Xeon).", "RPBE single point on a slab in our DFT code, with a search for lower electronic states, 2 runs (152 to 197 atoms): 78 to 115 s each on 16 vCPUs (Intel Xeon).", "rev-vdW-DF2 force constants of an adsorbate by finite differences in our DFT code, 8 runs (197 atoms): 855 to 3,503 s each on 16 vCPUs (AMD EPYC, Intel Xeon)."]}